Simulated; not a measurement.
{"formula": "MnV5O12", "space_group": "C2", "property": "electric field gradients and quadrupole couplings", "method": {"name": "r²SCAN+U (U = 1.7 eV on Mn and 1 eV on V)", "program": "dft", "known_error": "In our tests on 74 crystals, none a known magnet or with a U, 83 quadrupole couplings lay typically 10% from the measured ones, but small ones can be far off, and in four salts with nearly degenerate d orbitals Fe's Mössbauer splittings were mostly 1.6 to 3 times too large."}, "notes": ["The gradients are for atoms at rest. Vzz is the tensor's principal value of largest size. A coupling is the size of eQVzz/h, for the isotope's tabulated quadrupole moment Q (Stone, IAEA, INDC(NDS)-0833, 2021). A site's number counts its element's sites in the structure's order.", "The gradients are those of the magnetic state, whose order, uneven filling of the orbitals or slight distortion can give a site a gradient or an asymmetry that the structure's symmetry forbids. Where it makes a site's atoms differ, the largest is given. An NQR line leaves out the hyperfine field of that order, which would split it.", "The remaining notes are on the crystal's structure and ground state.", "In our tests on oxides, the gap in r²SCAN with a U missed measured ones by 0.5 eV on average, and was about as often too wide as too narrow.", "r²SCAN+U can choose the wrong magnetic order, or give one to a crystal that really has none."], "caution": "Some of these results are doubtful; see the notes after them.", "values": {"sites": {"Mn": {"Vzz_1e21_V_per_m2": 2.69, "asymmetry": 0.95, "isotope": "55Mn", "quadrupole_coupling_size_MHz": 21.4, "highest_NQR_line_MHz": 5.71}, "V1": {"Vzz_1e21_V_per_m2": 1.53, "asymmetry": 0.46, "Vzz_axis": "at 77° to its shortest bond (to O)", "isotope": "51V", "quadrupole_coupling_size_MHz": 1.92, "highest_NQR_line_MHz": 0.402}, "V2": {"Vzz_1e21_V_per_m2": -4.59, "asymmetry": 0.36, "Vzz_axis": "at 24° to its shortest bond (to O)", "isotope": "51V", "quadrupole_coupling_size_MHz": 5.77, "highest_NQR_line_MHz": 1.22}, "V3": {"Vzz_1e21_V_per_m2": -3.27, "asymmetry": 0.69, "Vzz_axis": "at 19° to its shortest bond (to O)", "isotope": "51V", "quadrupole_coupling_size_MHz": 4.12, "highest_NQR_line_MHz": 0.837}, "O1": {"Vzz_1e21_V_per_m2": -3.62, "asymmetry": 0.3, "isotope": "17O", "quadrupole_coupling_size_MHz": 2.24, "highest_NQR_line_MHz": 0.661}, "O2": {"Vzz_1e21_V_per_m2": -3.82, "asymmetry": 0.35, "isotope": "17O", "quadrupole_coupling_size_MHz": 2.36, "highest_NQR_line_MHz": 0.693}, "O3": {"Vzz_1e21_V_per_m2": 3.77, "asymmetry": 0.2, "isotope": "17O", "quadrupole_coupling_size_MHz": 2.33, "highest_NQR_line_MHz": 0.694}, "O4": {"Vzz_1e21_V_per_m2": -2.29, "asymmetry": 0.83, "isotope": "17O", "quadrupole_coupling_size_MHz": 1.42, "highest_NQR_line_MHz": 0.386}, "O5": {"Vzz_1e21_V_per_m2": 3.9, "asymmetry": 0.21, "isotope": "17O", "quadrupole_coupling_size_MHz": 2.42, "highest_NQR_line_MHz": 0.719}, "O6": {"Vzz_1e21_V_per_m2": 2.72, "asymmetry": 0.77, "isotope": "17O", "quadrupole_coupling_size_MHz": 1.68, "highest_NQR_line_MHz": 0.462}}}, "structure": {"cell": {"a": 10.031, "b": 9.048, "c": 5.798, "beta": 110.53}, "sites": [["Mn", "2a", 0, -0.0004, 0], ["V", "2b", 0, 0.8233, 0.5], ["V", "4c", 0.2002, 0.4991, 0.4878], ["V", "4c", 0.2039, 0.3204, 0.9957], ["O", "4c", 0.1157, 0.8369, 0.8742], ["O", "4c", 0.1185, 0.9878, 0.4044], ["O", "4c", 0.134, 0.4177, 0.1924], ["O", "4c", 0.1391, 0.671, 0.4728], ["O", "4c", 0.1432, 0.3972, 0.6974], ["O", "4c", 0.1539, 0.1462, 0.9825]], "relaxed_in": "r²SCAN+U (U = 1.7 eV on Mn and 1 eV on V)", "starting_structure": "a calculated one from the Alexandria database"}, "ground_state": {"method": "r²SCAN+U", "program": "dft", "energy_above_hull_meV_per_atom": 40, "magnetic_order": "ferromagnetic"}, "notes_on_the_results": {"notes": ["By Löwdin's projections, V1's d orbitals hold 3.37 electrons, and dxy + dx²−y² − (dxz + dyz)/2 − dz² is +0.06, with z along the axis of Vzz; V2's d orbitals hold 3.22 electrons, and dxy + dx²−y² − (dxz + dyz)/2 − dz² is −0.19, with z along the axis of Vzz; V3's d orbitals hold 3.22 electrons, and dxy + dx²−y² − (dxz + dyz)/2 − dz² is −0.16, with z along the axis of Vzz. These counts move charge from anions to cations, so they compare only between sites with like neighbours, and to about 0.03 electron. A positive imbalance makes Vzz more positive, but uneven p orbitals, which aren't counted, often outweigh it.", "Where the asymmetry is near 1, Vzz's sign and axis say little.", "The remaining notes are on the crystal's structure and ground state.", "The electrons with a U may settle in several states, and this is the lowest that a search found in this cell."]}, "run_times": {"this_property": ["r²SCAN+U single point with electric field gradients (18 atoms, 192 k-points, spin-polarised): 71 s on 16 vCPUs (AMD EPYC).", "r²SCAN+U single point (18 atoms, 192 k-points, spin-polarised): 80 s on 16 vCPUs (AMD EPYC).", "Together these used 40 vCPU-minutes."]}}